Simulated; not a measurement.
{"formula": "V4Fe5Al", "space_group": "P4/mmm", "property": "altermagnetism and spin splitting", "method": {"name": "r²SCAN", "program": "dft", "known_error": "Its classing of a given order agreed with a second analysis for all 137 antiferromagnets in our tests, so it is as sure as the calculated order and structure."}, "notes": ["The remaining notes are on the crystal's structure and ground state.", "r²SCAN puts the magnetic metals Cr, Fe and Co too low in energy beside many of their compounds, so one that has been made can seem unstable, most of all where that element is among its competing phases.", "r²SCAN can give a metal moments that are too large, or that the real one lacks, and can choose the wrong order."], "structure": {"cell": {"a": 2.911, "c": 14.496}, "sites": [["V", "2g", 0, 0, 0.1021], ["V", "2g", 0, 0, 0.3059], ["Fe", "1c", 0.5, 0.5, 0], ["Fe", "2h", 0.5, 0.5, 0.2029], ["Fe", "2h", 0.5, 0.5, 0.3966], ["Al", "1b", 0, 0, 0.5]], "relaxed_in": "r²SCAN", "starting_structure": "a calculated one from the Alexandria database"}, "values": {"is_altermagnet": false, "largest_spin_moment_within_a_sphere_μB": 2.38}, "ground_state": {"method": "r²SCAN", "program": "dft", "energy_above_hull_meV_per_atom": 77, "magnetic_order": "antiferromagnetic"}, "notes_on_the_results": {"notes": ["In the calculated order, spins are opposed in all of the Fe3–V2 pairs at 2.44 Å and in all of the Fe2–V1 pairs at 2.52 Å. An element's sites are numbered as they come in the structure. The real crystal's pattern can be another.", "It isn't an altermagnet, since a translation takes one spin's atoms to the other's, which makes the two spins' bands the same at every k-point. None of the orders that were searched is one."]}}